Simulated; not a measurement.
{"formula": "CuWO4", "space_group": "P2_1/c", "property": "altermagnetism and spin splitting", "method": {"name": "r²SCAN+U (U = 3 eV on Cu and 3 eV on W)", "program": "dft", "known_error": "Its classing of a given order agreed with a second analysis for all 137 antiferromagnets in our tests, so it is as sure as the calculated order and structure."}, "notes": ["The values leave out spin–orbit coupling.", "The remaining notes are on the crystal's structure and ground state.", "In our tests on ten oxides and oxychlorides of divalent Cu, the gap in r²SCAN with a U missed measured ones by 0.4 eV on average, and was from 1.0 too narrow to 0.4 too wide.", "r²SCAN+U can choose the wrong magnetic order, or give one to a crystal that really has none."], "caution": "The crystal's structure or ground state is in some doubt; see the notes after the results.", "structure": {"cell": {"a": 5.396, "b": 4.64, "c": 5.604, "beta": 109.62}, "sites": [["Cu", "2a", 0, 0, 0], ["W", "2d", 0.5, 0, 0.5], ["O", "4e", 0.1904, 0.2016, 0.4142], ["O", "4e", 0.3566, 0.7107, 0.6821]], "relaxed_in": "r²SCAN+U (U = 3 eV on Cu and 3 eV on W)", "starting_structure": "a calculated one from the Open Quantum Materials Database"}, "values": {"is_altermagnet": false, "largest_spin_moment_within_a_sphere_μB": 0.72, "best_other_order_less_best_altermagnet_meV_per_magnetic_atom": -13}, "measured": ["Measured on CuWO4 (triclinic cuproscheelite, P-1): ordered moment 0.67 μB (for Cu).", "Measured on CuWO4 (P-1): ordered moment 0.67 μB (for Cu)."], "ground_state": {"method": "r²SCAN+U", "program": "dft", "energy_above_hull_meV_per_atom": 88, "magnetic_order": "antiferromagnetic"}, "notes_on_the_results": {"notes": ["In the calculated order, spins are parallel out to 4.64 Å, and opposed in all of the Cu–Cu pairs at 5.40 Å and in none at 5.60 Å. The real crystal's pattern can be another.", "It isn't an altermagnet, since a translation takes one spin's atoms to the other's, which makes the two spins' bands the same at every k-point. Of the orders that were searched, the best altermagnet lies 13 meV per Cu higher. That compares the best order of each sort on the structure and k-points of the search's rougher runs, and so leaves out what each gains by relaxing.", "The remaining notes are on the crystal's structure and ground state.", "The crystal lies 88 meV per atom above another structure of this formula, a measured one (COD 2101692) in space group P-1."]}}